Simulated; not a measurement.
{"step": "CH3C(CH2)NH2* → CH2C(CH2)NH2* + H*", "face": "NiSi₂(111)", "about": "Part of a network of reactions for the thermal atomic layer deposition of NiSi2 on itself. The slab was cut from the crystal at rev-vdW-DF2's lattice (a = 5.437 Å), and is 10.9 Å thick, with its lowest 50% of atoms held and Si outermost. In rev-vdW-DF2 it had the lowest surface energy of 18 endings of 9 low-index faces that aren't polar, each in its smallest cell, at chemical potentials midway between those of the film's equilibria with its two neighbouring solids. In rev-vdW-DF2's tests of this slab with Cl, CO and an adatom, a finer k-mesh than the energies' moved an energy of adsorption by up to 0.02 eV (2.5%), a wider cell (where the site was the same) by 0.009 eV (1.1%), and more held layers by 0.01 eV (1.2%), where the percentages are of those energies' mean size.", "method": "Plane-wave PAW DFT in our DFT code. rev-vdW-DF2 made the structures and vibrations, from starts that learned potentials proposed, and r²SCAN+rVV10, optB88-vdW and RPBE are single points on those structures. optB88-vdW is close kin to rev-vdW-DF2, so their agreement shows little, and RPBE has no dispersion, so it binds large fragments too weakly. A star marks what is adsorbed. Each fragment is alone in its cell on a clean face, where a film that grows is crowded and rough. Energies are electronic, with no zero-point energy unless they say so. The slab is Ni36Si72, with its lowest 54 atoms held, in a cell of 1.15 nm² by 27.5 Å, with a dipole correction. Its k-mesh is 2×2 shifted for structures and 3×3 shifted for energies, which are extrapolated from a Gaussian smearing of 0.2 eV. Each energy had a search for lower electronic states. rev-vdW-DF2's also tested for a magnet, and the other methods have spin only where it found one. Wavenumbers are with the slab held still, so by the reduced mass the stretch of a bond to one of its atoms is too low, by up to about half where that atom is much the lighter. Reactants and products are each at their lowest found, and apart, from runs that aren't among those timed here. Free molecules and solids were relaxed in rev-vdW-DF2 too, in cells and meshes of their own, and each method has one cutoff for them and the slab. Atoms count as bonded within 1.22 times the sum of their covalent radii plus 0.1 Å, and hollows of different stacking aren't told apart.", "search": "The learned potential PET-MAD began 18 scans and 40 guesses with the bonds half made, and refined the lowest, which it also tried at 24 other places. Another learned potential climbed from 32 copies of the lowest tops. DFT tried 2 of the lowest paths, and a lower one may exist. Moves between sites and conformers are taken to be faster than the step. One calculator jumped between all these structures, which is the likely cause of any warning on its trajectory's energy.", "known_errors": ["Against 15 barriers of small molecules on Ru, Rh, Ir and NiAl, derived from measurements (three are those of functionals that match molecular beams, one of them RPBE), the mean absolute error was 0.41 eV (46% of the mean size) in rev-vdW-DF2, 0.50 (55%) in r²SCAN+rVV10, 0.35 (39%) in optB88-vdW and 0.16 (18%) in RPBE. On average rev-vdW-DF2 put the 7 from the gas 0.56 eV (77%) too low, the 5 splittings on the surface 0.29 eV (31%) too low and the 3 recombinations 0.28 eV (22%) too high. In rev-vdW-DF2, 29 differences between them of over 0.2 eV (0.87 on average) were 58% off, and 86% had the right sign. So rev-vdW-DF2 missed our pass mark (0.2 eV and 25%, with differences under 50% off and 85% right in sign). RPBE met it. Trends between faces are barely tested. No measured case had a halogen, a precursor or a large ligand, or was on Mo or a silicide.", "A random 162 steps were searched again on PET-MAD alone, about three times as hard and from another seed. In rev-vdW-DF2 its top was over 0.1 eV lower (about 14% of a typical barrier) in 24, and that much higher in 11. Only 10 of the lower ones were converged saddles that lead to the products, and those were at most 0.5 eV lower.", "As a test of the program alone, VASP made r²SCAN+rVV10 single points on the same structures for 1099 steps of smaller fragments without spin. Its barriers differed from our DFT code's by a mean 0.004 eV (0.6% of their mean size), and by at most 0.03."], "outcome": "The top is a saddle that was converged on DFT's forces, with a negative curvature along its mode. DFT relaxations from its two sides gave the structures before and after it. Those could stop at 0.05 eV/Å, so either may be a shelf and no true minimum.", "top_above_the_reactants_eV": {"rev-vdW-DF2": 0.6, "r²SCAN+rVV10": 0.59, "optB88-vdW": 0.58, "RPBE": 0.64, "range": "0.06 eV, 10% of their mean size (0.02 eV without RPBE)"}, "top_above_the_free_molecule_eV": {"rev-vdW-DF2": -0.54, "r²SCAN+rVV10": -0.75, "optB88-vdW": -0.57, "RPBE": 0.29, "range": "1.04 eV, 193% of their mean size (0.21 eV without RPBE)", "signs": "differ, but only by RPBE's"}, "reaction_energy_eV": {"rev-vdW-DF2": -0.27, "r²SCAN+rVV10": -0.41, "optB88-vdW": -0.29, "RPBE": -0.12, "range": "0.29 eV, 106% of their mean size (0.14 eV without RPBE)", "signs": "agree"}, "rates": {"about": "By transition-state theory, at kT/h over the highest in free energy of the top and the two sides, with no tunnelling, diffusion or count of equivalent paths. Where two fragments meet, a constant is per site, and is to be multiplied by both coverages. The adsorbate's atoms vibrate harmonically on a rigid slab, with imaginary modes and those under 50 cm⁻¹ raised to that, which understates the entropy of what is loosely bound.", "°C": [200, 300, 400], "forward": {"rev-vdW-DF2_zero_point_change_to_the_top_eV": -0.17, "rev-vdW-DF2_prefactor_over_the_top_at_300_°C_per_s": "1.3e+12", "log10_rate_constant_per_s": {"rev-vdW-DF2": [7.5, 8.3, 8.9], "r²SCAN+rVV10": [7.6, 8.4, 9.0], "optB88-vdW": [7.7, 8.5, 9.1], "RPBE": [7.0, 7.9, 8.6], "range": [0.7, 0.6, 0.5], "range_without_RPBE": [0.2, 0.2, 0.2]}}, "backward": {"rev-vdW-DF2_zero_point_change_to_the_top_eV": -0.08, "rev-vdW-DF2_prefactor_over_the_top_at_300_°C_per_s": "2.9e+13", "log10_rate_constant_per_s": {"rev-vdW-DF2": [5.1, 6.6, 7.7], "r²SCAN+rVV10": [3.7, 5.4, 6.7], "optB88-vdW": [5.1, 6.6, 7.7], "RPBE": [6.2, 7.5, 8.5], "range": [2.5, 2.1, 1.8], "range_without_RPBE": [1.4, 1.2, 1.0]}}, "from_the_gas": {"about": "Of an ideal gas that is trapped at every collision, and then either leaves or takes this step, on 15 sites a nm².", "collisions_per_site_and_s_at_10_Pa": [11000.0, 9700.0, 9000.0], "log10_chance_per_collision": {"rev-vdW-DF2": [0.0, -0.1, -0.3], "r²SCAN+rVV10": [0.0, 0.0, 0.0], "optB88-vdW": [0.0, -0.1, -0.2], "RPBE": [-7.1, -6.7, -6.3], "range": [7.1, 6.7, 6.3], "range_without_RPBE": [0.0, 0.1, 0.3]}}}, "in_rev-vdW-DF2": {"apart": {"CH3C(CH2)NH2*": "C to 1 Si", "CH2C(CH2)NH2*": "C to 1 Si (×2)", "H*": "H to 1 Si"}, "along_the_path": {"before": {"eV_against_the_top_on_the_structures_mesh": -0.62, "parting_C5–H7_Å": 1.11, "bonded": "C to 1 Si"}, "top": {"eV_against_the_top_on_the_structures_mesh": 0.0, "parting_C5–H7_Å": 1.66, "bonded": "C to 1 Si; H to 1 Si"}, "after": {"eV_against_the_top_on_the_structures_mesh": -0.17, "parting_C5–H7_Å": 2.62, "bonded": "C to 1 Si; H to 1 Si"}}, "at_the_top": {"bonds_to_the_slab_Å": {"C1–Si(s)": [1.96], "H7–Si(s)": [1.64]}, "own_bonds_Å": {"C1–C4": 1.48, "C4–C5": 1.39, "C4–N9": 1.37}, "bader_charge_e": -0.69, "bader_charges_e": {"C1": -0.56, "C4": 0.45, "C5": -0.07, "N9": -1.11}, "work_function_eV": {"clean": 4.74, "with_it": 4.18}, "largest_move_of_a_slab_atom_Å": 0.11, "wavenumbers_cm-1": "663i 58 89 119 140 290 391 423 441 477 522 604 645 726 773 872 909 996 1054 1070 1090 1174 1353 1394 1408 1545 1603 2942 3008 3042 3132 3407 3533", "structure_Å": "C1 0.00 0.00 1.97; H2 -0.98 -0.40 2.29; H3 0.01 1.09 2.14; C4 1.12 -0.68 2.66; C5 2.32 -0.04 2.94; H6 3.06 -0.53 3.56; H7 3.24 -0.15 1.57; H8 2.34 1.05 2.92; N9 0.94 -2.00 2.93; H10 0.23 -2.51 2.40; H11 1.74 -2.56 3.19; Si(s) 0.01 -0.18 0.02; Si(s) 3.82 -0.20 0.03"}}, "notes": ["No barrier was sought between the gas and its adsorbed state."], "run_times": ["a search for a fragment's poses with the learned potential PET-MAD (119 atoms): 676 s on 16 vCPUs (AMD EPYC).", "a search for a step's saddles with the learned potential PET-MAD (119 atoms): 1,476 s on 16 vCPUs (AMD EPYC).", "rev-vdW-DF2 search for a saddle and its ends in our DFT code, with the learned potential PET-MAD choosing the steps (119 atoms): 817 s on 16 vCPUs (AMD EPYC).", "rev-vdW-DF2 relaxation of a slab in our DFT code (108 atoms): 33 s on 16 vCPUs (AMD EPYC).", "rev-vdW-DF2 single point on a slab in our DFT code, with a search for lower electronic states, 3 runs (108 to 119 atoms): 26 to 958 s each on 16 vCPUs (AMD EPYC, Intel Xeon).", "r²SCAN+rVV10 single point on a slab in our DFT code, with a search for lower electronic states, 2 runs (108 to 119 atoms): 128 to 167 s each on 16 vCPUs (AMD EPYC).", "optB88-vdW single point on a slab in our DFT code, with a search for lower electronic states, 2 runs (108 to 119 atoms): 47 to 74 s each on 16 vCPUs (AMD EPYC).", "RPBE single point on a slab in our DFT code, with a search for lower electronic states, 2 runs (108 to 119 atoms): 44 to 45 s each on 16 vCPUs (AMD EPYC).", "searches for saddles and their ends with a learned potential, and not DFT (119 atoms): 11 s on one shared H100.", "rev-vdW-DF2 force constants of an adsorbate by finite differences in our DFT code, 2 runs (119 atoms): 668 to 852 s each on 16 vCPUs (AMD EPYC, Intel Xeon)."]}